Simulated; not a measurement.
{"formula": "Na3Y3PaSe8", "space_group": "R-3m", "property": "band gap", "method": {"name": "HSE06, without phonons or spin–orbit coupling", "program": "dft", "known_error": "We have no test on such magnets, and in our tests on four magnetic dioxides of actinides HSE06 missed the measured gap by 0.3 eV on average."}, "notes": ["Whether the gap is direct is judged in the zone of the magnetic cell, which is twice as large as the crystal's primitive cell and folds its bands.", "Spin–orbit coupling, which is left out, splits a partly filled f shell, and may change this gap markedly.", "The remaining notes are on the crystal's structure and ground state.", "Few compounds of Pa have been made, so a missing competing phase is likelier than usual.", "A partly filled 5f shell has several states in r²SCAN, and a calculation can end in one that is up to 0.1 eV per atom above the lowest, with another gap and another ranking of the magnetic orders.", "r²SCAN puts the filled 5f levels of protactinium too high and the empty ones too low, so the real gap may be much wider than r²SCAN's.", "r²SCAN+rVV10 can choose the wrong magnetic order, or give one to a crystal that really has none."], "caution": "The crystal's structure or ground state is in some doubt; see the notes after the results.", "structure": {"cell": {"a": 8.258, "c": 20.563}, "sites": [["Na", "9d", 0.5, 0, 0.5], ["Y", "9e", 0.5, 0, 0], ["Pa", "3a", 0, 0, 0], ["Se", "6c", 0, 0, 0.2556], ["Se", "18h", 0.1669, 0.8331, 0.0773]], "relaxed_in": "r²SCAN+rVV10", "starting_structure": "a calculated one from the Alexandria database"}, "values": {"band_gap_eV": 1.93, "gap_type": "indirect, but nearly direct", "least_direct_gap_eV": 1.94, "band_gap_with_spin_orbit_eV": null}, "ground_state": {"method": "r²SCAN+rVV10", "program": "dft", "energy_above_hull_meV_per_atom": 23, "band_gap_eV": 0.64, "band_gap_with_spin_orbit_eV": 0.49, "magnetic_order": "antiferromagnetic", "kind_of_order_is_decided_in_this_method": false}, "notes_on_the_results": {"notes": ["HSE06 with spin–orbit coupling isn't set up here for magnets. The change that the coupling makes in r²SCAN+rVV10 would leave a gap of 1.77 eV, but what it does to this partly filled shell there needn't hold in HSE06.", "The remaining notes are on the crystal's structure and ground state.", "The ground state's moments on protactinium are the spins alone, without the orbital moments that spin–orbit coupling brings. The real moments on protactinium, and their order, may be quite different, or they may vanish.", "The magnetic order is undecided, since the lowest states are too close to rank with confidence. The spins lie 8.3 Å or more apart and hardly couple, so they would be paramagnetic at all but the lowest temperatures.", "The gap depends on the order: in r²SCAN+rVV10 and on the same k-points, another state, with a net moment of 1.0 μB per formula unit, has a gap that is 0.05 eV narrower.", "The ground state's band edges weren't searched for again with spin–orbit coupling, so its gap with that may be too wide."]}, "run_times": {"this_property": ["HSE06 single point with band energies, 2 runs (30 atoms, 8 k-points, bands at 6 k-points, spin-polarised): 8.8 to 9.6 min each on 32 vCPUs (AMD EPYC).", "PBEsol+U single point, 2 runs (30 atoms, 4 k-points, spin-polarised): 16 s to 3.2 min each on 4 vCPUs (AMD EPYC).", "PBEsol+U search for the lowest filling of the orbitals (30 atoms, 4 k-points, spin-polarised, light settings): 64 s on 4 vCPUs (Intel Xeon).", "Together these used 10 vCPU-hours."]}}